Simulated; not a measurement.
{"formula": "AuCr(SO4)2", "space_group": "C2/m", "property": "altermagnetism and spin splitting", "method": {"name": "r²SCAN+U (U = 1 eV on Cr)", "program": "dft", "known_error": "Its classing of a given order agreed with a second analysis for all 137 antiferromagnets in our tests, so it is as sure as the calculated order and structure."}, "notes": ["These values belong to the calculated collinear order, which may well not be the real one, and another order would have others.", "In the calculated order, spins are opposed in half of the Cr–Cr pairs at 4.90 Å and in all at 5.16 Å. The real crystal's pattern can be another.", "The values leave out spin–orbit coupling.", "The remaining notes are on the crystal's structure and ground state.", "In our tests on oxides, the gap in r²SCAN with a U missed measured ones by 0.5 eV on average, and was about as often too wide as too narrow.", "With spin–orbit coupling a gap in r²SCAN+U is usually too narrow, so it needn't be nearer the real one than the gap without.", "r²SCAN+U can choose the wrong magnetic order, or give one to a crystal that really has none."], "values": {"is_altermagnet": false, "largest_spin_moment_within_a_sphere_μB": 2.43}, "structure": {"cell": {"a": 8.336, "b": 5.16, "c": 8.031, "beta": 100.57}, "sites": [["Au", "2a", 0, 0, 0], ["Cr", "2c", 0, 0, 0.5], ["S", "4i", 0.3206, 0, 0.3039], ["O", "4i", 0.2138, 0, 0.4304], ["O", "4i", 0.2352, 0, 0.127], ["O", "8j", 0.0736, 0.2673, 0.6729]], "relaxed_in": "r²SCAN+U (U = 1 eV on Cr)", "starting_structure": "a calculated one from the Alexandria database"}, "ground_state": {"method": "r²SCAN+U", "program": "dft", "energy_above_hull_meV_per_atom": 63, "magnetic_order": "antiferromagnetic"}, "notes_on_the_results": {"notes": ["It isn't an altermagnet, since a translation takes one spin's atoms to the other's, which makes the two spins' bands the same at every k-point. None of the orders that were searched is one."]}}